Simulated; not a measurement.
{"subject": "Diffusion of one W adatom on Mo(110) with Al in a quarter of its top layer", "series": ["Adatoms on Mo(110) with Al in a quarter of its top layer, in which the adatom changes", "W adatoms on Mo(110), with a solute in a quarter of its top layer, in which the solute changes"], "substrate": "The cell has Al₄Mo₆₀ and one adatom, in 10.89 × 10.89 Å at 109°, and is 22.2 Å high. It was cut from the bcc crystal (a = 3.143 Å in r²SCAN+rVV10), with close-packed rows along x, and its lowest 32 atoms are held. The added element's arrangement is a chosen model, p(2×2), and wasn't compared with others, such as mixed, clustered or misfitted ones. The clean slab was relaxed in each semilocal method, also from one random shake, which found nothing lower by over 0.02 eV. No other reconstruction was tried, whatever the real face does.", "method": {"r²SCAN+rVV10": "Plane-wave PAW in the DFT code, with a cutoff of 450 eV (the middle of a smooth one), 3 × 3 k-points centred on Γ, Gaussian smearing of 0.15 eV extrapolated to zero, and a dipole correction. Spin is collinear, with a free moment. Each site and saddle is converged to 0.03 eV/Å on DFT's own forces, and each saddle's DFT curvature along its path is negative or nearly zero, unless a doubt says otherwise. Forces had an SCF tolerance of 1e-6 eV an atom, which is looser than the default. Each energy had the default, and the program's search for lower electronic states.", "PBEsol": "Converged in the same way at its own lattice constant (-0.4%), with a cutoff of 420 eV. Its points began at r²SCAN+rVV10's, and it had no search of its own for other sites or paths.", "RPBE": "Converged in the same way at its own lattice constant (+1.0%), with a cutoff of 420 eV. Its points began at r²SCAN+rVV10's, and it had no search of its own for other sites or paths.", "search": "The learned potential PET-MAD-S v1.6.0, corrected to this case's 19 r²SCAN+rVV10 points, proposed the structures. From 14 unlike places it found 2 sites and traced 4 paths between sites, and 3 exchanges with one surface atom, of which DFT followed the lowest if it came within about 0.6 eV of the hops. Every energy here is DFT's, but which sites a saddle joins, and the stability of each point in other directions, rest on that corrected potential. An exchange that DFT didn't follow can still end far below the adatom's lowest site.", "left_out": "The energies have no zero-point or thermal part, and no spin–orbit coupling. The cell is neutral, and the surface has no defects but those named."}, "known_errors": ["No measurement on a strained, capped, alloyed or partly covered metal was compared. Against 87 measured barriers on flat faces, mostly of metals, r²SCAN+rVV10's median error is 26% (0.08 eV), more often too high than too low, which misses our mark of 20%. Between cases that share an adatom or a substrate and differ by over 0.1 eV, it has the right order in 169 of 186 pairs, with a mean error of 47% of the mean difference. The measurements have errors too, and those of different laboratories sometimes differ severalfold. On the 67 that all three have, the median errors are 25% in r²SCAN+rVV10, 26% in PBEsol and 19% in RPBE.", "Against 26 measured adsorption energies of metal atoms, nearly all on metals, r²SCAN+rVV10's median error is 26% (0.53 eV; always guessing the measured median gives 15%), and it binds too strongly in 21. That misses our mark of 10%.", "A harder search from other starts, begun on another potential, was made for 24 random cases of this sort. It changed none of 31 barriers by over 0.03 eV, and 2 more had a value in only one of the searches. Rearranged structures are only met by chance, and it met one over 0.1 eV below the usual search's lowest in 1 of those cases. In one its lowest site was 1.6 eV (20%) higher.", "In 15 random cases on flat metals, two more layers with a finer k-mesh and more vacuum changed barriers by a mean of 0.01 eV (2% of their mean size) and at most 0.03 eV, and adsorption energies by a mean of 0.04 eV (1% or less of their mean size) and at most 0.14 eV. In 1 case the larger cell gave no barrier. In one more the two cells' lowest sites were unlike structures, 2.8 eV apart.", "In 11 random cases on flat metals, a wider cell changed barriers by a mean of 0.01 eV (3% of their mean size) and at most 0.07 eV, and adsorption energies by a mean of 0.04 eV (1% of their mean size) and at most 0.11 eV. In one more the two cells' lowest sites were unlike structures, 1.1 eV apart."], "meanings": "An adsorption energy is from the clean slab and the free atom, and is negative where the atom binds. A barrier for hopping is the highest saddle on the lowest route that was found from the adatom's lowest site to a copy of it, less that site's energy. A structure counts as rearranged, and not as a site, if an atom of the slab has left its place, or if the adatom lies over 2 Å below where it would touch the slab from above (by covalent radii).", "energies_eV": {"barrier for hopping, in the easiest direction": {"r²SCAN+rVV10": 1.571, "PBEsol": 1.654, "RPBE": 1.529}, "adsorption energy": {"r²SCAN+rVV10": -6.214, "PBEsol": -7.112, "RPBE": -5.848}}, "agreement_between_methods": ["The barrier for hopping spans 0.125 eV among these 3 methods, or 8% of their mean size.", "The adsorption energy spans 1.264 eV among these 3 methods, or 20% of their mean size.", "They agree on the sign of each energy that more than one of them gives."], "rates_per_second": {"about": "At 25, 100, 250 and 400 °C, for crossing one copy of that saddle from the site that its barrier counts from, by transition-state theory with no tunnelling or recrossing. Every method takes r²SCAN+rVV10's prefactors, which treat the adatom alone, on a held slab, as a quantum harmonic oscillator. The prefactors haven't been checked against measurements, and an error of 0.1 eV in a barrier changes a rate 49-fold at 25 °C and 5.6-fold at 400 °C.", "hopping, in the easiest direction": {"prefactor": "1.8e12, 1.8e12, 1.8e12, 1.8e12 (from vibrations of 1.9, 2.9 and 5.4 THz at the site, and 3.2 and 5.1 THz across the saddle)", "r²SCAN+rVV10": "5.1e-15, 1.1e-9, 1.3e-3, 3.2e0", "PBEsol": "2.0e-16, 8.4e-11, 2.1e-4, 7.5e-1", "RPBE": "2.6e-14, 4.1e-9, 3.4e-3, 6.5e0", "fastest_over_slowest": "1.3e2, 49, 16, 8.6"}}, "routes_in_r²SCAN+rVV10": {"barrier for hopping, in the easiest direction": "Routes of this height span the whole plane. On the corrected potential one of them has 2 moves, of 2.4 and 3.1 Å, and advances by (-5.4, 0.0) Å."}, "sites_and_saddles_in_r²SCAN+rVV10": {"lowest site": {"place": "0.3 Å from a long bridge (the lattice's own site)", "nearest_neighbours_A": "2 Mo at 2.40, 1 Mo at 2.61", "height_over_the_clean_slab's_outermost_atom_A": 1.61, "most_displaced_atom_of_the_slab": "Mo, by 0.12 Å", "adatom's_Bader_charge_e": -0.39, "adatom's_Hirshfeld_moment_muB": 0.0, "change_in_the_work_function_eV": -0.38, "atoms_around_the_adatom_A": "W 0.00 0.00 0.00; Mo -0.66 -1.49 -1.76; Mo 1.19 1.12 -1.76; Mo -1.61 1.14 -1.72; Al 2.06 -1.45 -1.50; Mo 0.30 -0.21 -3.91; Al 0.26 3.69 -1.61; Al -3.39 -1.47 -1.61"}, "saddle of the hop": {"energy_over_the_lowest_site_eV": 1.571, "place": "a short bridge", "nearest_neighbours_A": "1 Mo at 2.27", "height_over_the_clean_slab's_outermost_atom_A": 1.68, "most_displaced_atom_of_the_slab": "Al, by 0.29 Å", "adatom's_Bader_charge_e": -0.68, "adatom's_Hirshfeld_moment_muB": 0.79, "cell's_moment_muB": 1.01, "change_in_the_work_function_eV": -0.33, "adatom's_rough_share_of_the_motion_along_the_path": 0.9, "atoms_around_the_adatom_A": "W 0.00 0.00 0.00; Mo 1.38 -0.15 -1.79; Al -1.54 -0.16 -1.91; Mo 0.42 2.36 -1.78; Mo -0.45 -2.60 -1.72; Mo -2.27 2.41 -1.81; Mo 2.28 -2.75 -1.84; Mo -0.43 1.14 -4.00"}, "other site 1": {"energy_over_the_lowest_site_eV": 0.355, "place": "a long bridge (the lattice's own site)", "nearest_neighbours_A": "1 Mo at 2.39, 1 Al at 2.53, 2 Mo at 2.56", "height_over_the_clean_slab's_outermost_atom_A": 1.44, "most_displaced_atom_of_the_slab": "Mo, by 0.32 Å", "adatom's_Bader_charge_e": -0.72, "adatom's_Hirshfeld_moment_muB": 0.0, "change_in_the_work_function_eV": -0.31, "atoms_around_the_adatom_A": "W 0.00 0.00 0.00; Mo 1.01 1.42 -1.64; Al -1.15 -1.63 -1.55; Mo -1.78 1.07 -1.50; Mo 1.60 -1.32 -1.50; Mo -0.08 -0.11 -3.75; Mo -0.08 3.82 -1.59; Mo 3.63 1.20 -1.59"}}, "clean_surface": {"work_function_eV": {"r²SCAN+rVV10": 4.62, "PBEsol": 4.61, "RPBE": 4.35}, "top_layer's_d_band_centre_from_the_Fermi_level_eV": {"r²SCAN+rVV10": {"Mo": -0.09}}}, "free_atom": {"moment_muB": {"r²SCAN+rVV10": 6.0, "PBEsol": 6.0, "RPBE": 6.0}, "note": "Each is that method's lowest state, while the real atom has 4 unpaired electrons (by ASE's table)."}, "run_times": ["r²SCAN+rVV10 relaxation of a bulk metal in the DFT code (1 atoms): 9 s on 8 vCPUs (AMD EPYC).", "r²SCAN+rVV10 relaxation of a clean slab (64 atoms): 417 s on 16 vCPUs (AMD EPYC).", "search for sites and paths on the learned potential PET-MAD-S v1.6.0 (65 atoms): 252 s on 8 vCPUs (AMD EPYC).", "r²SCAN+rVV10 single points that steer the search in the DFT code, 5 runs (65 atoms): 129 to 627 s each on 16 vCPUs (AMD EPYC, Intel Xeon, Intel Xeon 6975P-C).", "search for sites and paths on the learned potential PET-MAD-S v1.6.0, corrected to the DFT points so far, 3 runs (65 atoms): 105 to 292 s each on 8 vCPUs (AMD EPYC, Intel Xeon).", "r²SCAN+rVV10 points that settle a minimum, and its search for lower states, in the DFT code, 2 runs (65 atoms): 799 to 833 s each on 16 vCPUs (Intel Xeon).", "r²SCAN+rVV10 points that settle a saddle, and its search for lower states, in the DFT code (65 atoms): 604 s on 16 vCPUs (AMD EPYC).", "r²SCAN+rVV10 single point of a clean slab, with the search for lower states, in the DFT code (64 atoms): 338 s on 16 vCPUs (AMD EPYC).", "r²SCAN+rVV10 states of a free atom in the DFT code (1 atoms): 31 s on 8 vCPUs (AMD EPYC).", "r²SCAN+rVV10 single points for the adatom's vibrations in the DFT code, 2 runs (65 atoms): 271 to 1,185 s each on 16 vCPUs (Intel Xeon, Intel Xeon 6975P-C).", "PBEsol relaxation of a bulk metal in the DFT code (1 atoms): 7 s on 8 vCPUs (AMD EPYC).", "PBEsol relaxation of a clean slab, 2 runs (64 atoms): 24 to 347 s each on 16 vCPUs (AMD EPYC).", "PBEsol single point of a clean slab, with the search for lower states, in the DFT code (64 atoms): 160 s on 16 vCPUs (AMD EPYC).", "PBEsol states of a free atom in the DFT code (1 atoms): 13 s on 8 vCPUs (AMD EPYC).", "PBEsol points that settle a minimum, and its search for lower states, in the DFT code (65 atoms): 211 s on 16 vCPUs (AMD EPYC).", "PBEsol points that settle a saddle, and its search for lower states, in the DFT code (65 atoms): 1,078 s on 16 vCPUs (Intel Xeon).", "RPBE relaxation of a bulk metal in the DFT code (1 atoms): 7 s on 8 vCPUs (AMD EPYC).", "RPBE relaxation of a clean slab, 2 runs (64 atoms): 19 to 260 s each on 16 vCPUs (AMD EPYC).", "RPBE single point of a clean slab, with the search for lower states, in the DFT code (64 atoms): 181 s on 16 vCPUs (AMD EPYC).", "RPBE states of a free atom in the DFT code (1 atoms): 13 s on 8 vCPUs (AMD EPYC).", "RPBE points that settle a minimum, and its search for lower states, in the DFT code (65 atoms): 219 s on 16 vCPUs (AMD EPYC).", "RPBE points that settle a saddle, and its search for lower states, in the DFT code (65 atoms): 1,603 s on 16 vCPUs (Intel Xeon)."]}